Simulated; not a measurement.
{"material": "amorphous Ta₀.₆Ti₀.₄O₁.₉₇N₀.₂₂ on 4H-SiC", "family": "amorphous insulators on GaN and silicon carbide", "design": {"channel": "4H-SiC", "host": "Ta", "guest": "Ti", "share": 0.4, "nitrogen": 0.1}, "what": "one cell of amorphous Ta₀.₆Ti₀.₄O₁.₉₇N₀.₂₂", "formula": "Ta19Ti13N7O63", "method": "Quenched from the melt with the learned potential PET-MAD, which also gave the vibrations, and relaxed with its cell in r²SCAN (our DFT code). The gap with vibrations is from one snapshot, so its difference from the gap at rest is noisy. A gap is at Γ. It passes over one filled level for every 20 anions, and up to as many empty ones that are spread over fewer than ten atoms. The optical permittivity is from r²SCAN in VASP.", "check_against_measurements": {"summary": "Barriers for holes were compared with 18 photoemission values from three groups, mostly of simple oxides on GaN. A change of insulator within one group's values was 0.63 eV off, against 1.03 eV for predicting no change, but among the metal oxides alone it was hardly better than predicting no change. Barriers for electrons failed the same check (1.6 eV off, no better than no change), and oxynitrides, the interface's own dipole and the other properties are unchecked.", "properties": {"barrier for holes": {"bar": "missed, with an error in a change of 0.63 eV, where 0.5 was allowed and predicting no change gives 1.03", "least_change_taken_as_resolved": "0.65 eV"}}, "failed": {"barrier for electrons": "an error in a change of 1.63 eV, against a bar of 0.50 and 1.60 for predicting no change"}}, "caveats": ["The hybrid's gaps of these glasses can miss those of real films by about 2 eV either way. Silica's is 9.9 eV against a measured 8.9 (Afanas'ev and Stesmans, 2000), and MgO's barriers on GaN are 2.3 eV for holes and 0.1 for electrons, against a measured 1.2 and 2.8 (Supardan and colleagues, 2019)."], "caution": "Some of these results are doubtful; see the notes after them.", "quench_ps": 14.4, "partly_crystallised": false, "density_g_cm3": 5.924, "optical_permittivity_zz": 4.625, "gap_ev": {"r2scan": 3.052, "hse06": 4.147, "dielectric_dependent_pbe0": 4.6, "dielectric_dependent_pbe0_with_vibrations": 4.619}, "cations": {"Ta": {"anions_around": 5.632, "median_bond_angstrom": 1.974}, "Ti": {"anions_around": 5.538, "median_bond_angstrom": 1.946}}, "largest_force_left_ev_angstrom": 0.058, "structure_from_learned_potential": {"lattice_angstrom": [[11.346, 0.0, 0.0], [0.0, 11.346, 0.0], [0.0, 0.0, 11.346]], "sites_fractional": [["O", 0.0072, 0.4843, 0.1648], ["O", 0.2288, 0.1563, 0.1174], ["O", 0.7541, 0.1907, 0.29], ["O", 0.6648, 0.265, 0.9283], ["Ta", 0.5721, 0.7578, 0.7671], ["Ti", 0.1912, 0.5002, 0.7126], ["N", 0.2622, 0.0388, 0.6576], ["Ti", 0.1655, 0.0089, 0.0881], ["O", 0.7831, 0.5788, 0.7486], ["O", 0.1981, 0.8126, 0.7498], ["Ta", 0.8441, 0.074, 0.1915], ["O", 0.795, 0.3605, 0.1017], ["Ti", 0.6659, 0.3525, 0.2526], ["O", 0.1811, 0.9291, 0.9388], ["O", 0.404, 0.7356, 0.5314], ["Ta", 0.0175, 0.5001, 0.5246], ["Ta", 0.0218, 0.1864, 0.4366], ["Ta", 0.4609, 0.7271, 0.0401], ["N", 0.1036, 0.6206, 0.6173], ["Ta", 0.5958, 0.1214, 0.3375], ["O", 0.4381, 0.1286, 0.2839], ["O", 0.8219, 0.5738, 0.9831], ["O", 0.9782, 0.3427, 0.4488], ["Ta", 0.7098, 0.5293, 0.6082], ["O", 0.2271, 0.5769, 0.1972], ["O", 0.0005, 0.9643, 0.7122], ["O", 0.8211, 0.9033, 0.2274], ["O", 0.8525, 0.5449, 0.5246], ["N", 0.6572, 0.0371, 0.1632], ["N", 0.5559, 0.6829, 0.9129], ["O", 0.1877, 0.422, 0.5423], ["N", 0.8318, 0.1264, 0.0331], ["O", 0.3116, 0.738, 0.9766], ["Ta", 0.8365, 0.6973, 0.8712], ["N", 0.589, 0.1045, 0.5213], ["O", 0.7301, 0.8013, 0.7839], ["O", 0.3223, 0.5864, 0.6611], ["O", 0.9903, 0.723, 0.8333], ["O", 0.7468, 0.0254, 0.6926], ["N", 0.7449, 0.5028, 0.2754], ["Ti", 0.4445, 0.571, 0.5287], ["Ti", 0.3062, 0.3554, 0.4612], ["Ta", 0.3762, 0.2272, 0.1536], ["Ta", 0.0581, 0.2871, 0.7861], ["O", 0.0642, 0.7957, 0.2735], ["O", 0.2088, 0.3514, 0.785], ["O", 0.1879, 0.2191, 0.4381], ["Ti", 0.0781, 0.6217, 0.2327], ["O", 0.3668, 0.3829, 0.092], ["Ta", 0.6429, 0.8639, 0.219], ["Ti", 0.9453, 0.8196, 0.1294], ["O", 0.0758, 0.7367, 0.0537], ["O", 0.5725, 0.2553, 0.1562], ["O", 0.5961, 0.2915, 0.3982], ["O", 0.6759, 0.7054, 0.1696], ["O", 0.6132, 0.9512, 0.3656], ["O", 0.6051, 0.5683, 0.4627], ["O", 0.8878, 0.0949, 0.5041], ["Ti", 0.4909, 0.8566, 0.4637], ["Ta", 0.8981, 0.0873, 0.6686], ["O", 0.4546, 0.6216, 0.1653], ["O", 0.1952, 0.7806, 0.4636], ["O", 0.3617, 0.9541, 0.4356], ["Ta", 0.8286, 0.2699, 0.956], ["O", 0.0603, 0.5704, 0.3805], ["O", 0.874, 0.209, 0.7867], ["O", 0.6744, 0.3712, 0.6226], ["O", 0.1142, 0.1344, 0.8502], ["Ta", 0.1569, 0.9916, 0.7737], ["O", 0.5832, 0.8766, 0.5934], ["O", 0.1777, 0.5806, 0.8579], ["O", 0.9827, 0.3435, 0.9254], ["O", 0.5332, 0.4538, 0.2551], ["O", 0.9059, 0.6763, 0.1969], ["O", 0.3817, 0.2127, 0.5181], ["O", 0.5681, 0.6203, 0.6655], ["Ti", 0.2304, 0.723, 0.6071], ["O", 0.3606, 0.5262, 0.3995], ["O", 0.4381, 0.4076, 0.5685], ["Ta", 0.8509, 0.5224, 0.1412], ["O", 0.1243, 0.0159, 0.4319], ["Ti", 0.2758, 0.0791, 0.504], ["O", 0.0373, 0.1928, 0.6323], ["O", 0.0065, 0.9836, 0.1238], ["O", 0.9723, 0.1489, 0.2824], ["O", 0.3219, 0.3346, 0.2949], ["O", 0.8491, 0.8099, 0.0012], ["Ti", 0.1725, 0.8852, 0.3488], ["Ta", 0.5439, 0.2592, 0.5719], ["Ti", 0.3573, 0.4855, 0.2197], ["Ta", 0.1547, 0.7335, 0.9068], ["O", 0.6187, 0.0359, 0.8792], ["Ta", 0.5817, 0.0241, 0.6999], ["O", 0.5501, 0.7593, 0.3374], ["O", 0.5247, 0.1824, 0.7219], ["O", 0.0167, 0.424, 0.6895], ["O", 0.4418, 0.1356, 0.023], ["O", 0.4819, 0.8985, 0.7778], ["Ta", 0.6069, 0.1255, 0.0136], ["O", 0.5124, 0.8696, 0.1078], ["Ti", 0.6059, 0.5977, 0.2864], ["O", 0.2389, 0.93, 0.1986]]}, "structure_after_r2scan": {"lattice_angstrom": [[11.243, 0.011, -0.029], [0.011, 11.621, -0.104], [-0.029, -0.104, 11.086]], "sites_fractional": [["O", 0.014, 0.4885, 0.1589], ["O", 0.2243, 0.1554, 0.1167], ["O", 0.7558, 0.1895, 0.291], ["O", 0.6645, 0.2647, 0.9278], ["Ta", 0.5758, 0.7648, 0.7627], ["Ti", 0.1912, 0.5004, 0.7196], ["N", 0.2708, 0.0368, 0.6544], ["Ti", 0.1596, 0.0097, 0.091], ["O", 0.7813, 0.5846, 0.7476], ["O", 0.2031, 0.8116, 0.7531], ["Ta", 0.8443, 0.0708, 0.1919], ["O", 0.7995, 0.3607, 0.1016], ["Ti", 0.6664, 0.3537, 0.2558], ["O", 0.1787, 0.9292, 0.9414], ["O", 0.3963, 0.7319, 0.5271], ["Ta", 0.0176, 0.4968, 0.5239], ["Ta", 0.0235, 0.1904, 0.4347], ["Ta", 0.4721, 0.7271, 0.0485], ["N", 0.1005, 0.6145, 0.6252], ["Ta", 0.5941, 0.1251, 0.3343], ["O", 0.4325, 0.1336, 0.2863], ["O", 0.826, 0.5759, 0.9786], ["O", 0.9795, 0.3433, 0.4431], ["Ta", 0.7073, 0.5283, 0.6076], ["O", 0.2291, 0.5765, 0.1949], ["O", 0.0096, 0.9645, 0.701], ["O", 0.8183, 0.9015, 0.2388], ["O", 0.8505, 0.5368, 0.5214], ["N", 0.6592, 0.0351, 0.1638], ["N", 0.5637, 0.6937, 0.9113], ["O", 0.1882, 0.4216, 0.542], ["N", 0.8298, 0.129, 0.034], ["O", 0.3183, 0.7397, 0.986], ["Ta", 0.838, 0.7038, 0.8713], ["N", 0.5912, 0.1091, 0.5221], ["O", 0.7359, 0.8055, 0.7767], ["O", 0.3224, 0.585, 0.6655], ["O", 0.9929, 0.7305, 0.8351], ["O", 0.7513, 0.0216, 0.6864], ["N", 0.742, 0.5062, 0.2683], ["Ti", 0.4406, 0.569, 0.5311], ["Ti", 0.3071, 0.3535, 0.461], ["Ta", 0.373, 0.2256, 0.1481], ["Ta", 0.0625, 0.2865, 0.7855], ["O", 0.0655, 0.7942, 0.277], ["O", 0.2125, 0.3522, 0.7877], ["O", 0.191, 0.2183, 0.4346], ["Ti", 0.0808, 0.6241, 0.2323], ["O", 0.3656, 0.3767, 0.085], ["Ta", 0.6411, 0.8665, 0.2211], ["Ti", 0.9418, 0.8163, 0.1427], ["O", 0.0755, 0.736, 0.0591], ["O", 0.5737, 0.2498, 0.1603], ["O", 0.5972, 0.2917, 0.4016], ["O", 0.6564, 0.7103, 0.1572], ["O", 0.5892, 0.9562, 0.3608], ["O", 0.6012, 0.5619, 0.4596], ["O", 0.888, 0.0953, 0.4965], ["Ti", 0.4832, 0.8516, 0.4603], ["Ta", 0.9027, 0.0841, 0.6631], ["O", 0.4546, 0.6139, 0.1671], ["O", 0.1801, 0.789, 0.4782], ["O", 0.3476, 0.9449, 0.4265], ["Ta", 0.8297, 0.2669, 0.9532], ["O", 0.0632, 0.5708, 0.3825], ["O", 0.8762, 0.2044, 0.7854], ["O", 0.6721, 0.3745, 0.6314], ["O", 0.1176, 0.1324, 0.8442], ["Ta", 0.1634, 0.9897, 0.7718], ["O", 0.5807, 0.8792, 0.5865], ["O", 0.1795, 0.5834, 0.8664], ["O", 0.9855, 0.3399, 0.9283], ["O", 0.533, 0.4487, 0.2526], ["O", 0.9016, 0.6723, 0.2006], ["O", 0.3811, 0.2163, 0.5249], ["O", 0.5667, 0.6267, 0.6616], ["Ti", 0.2265, 0.7183, 0.6112], ["O", 0.358, 0.5234, 0.3981], ["O", 0.4395, 0.408, 0.5699], ["Ta", 0.8555, 0.5194, 0.134], ["O", 0.1243, 0.0204, 0.4302], ["Ti", 0.2811, 0.0811, 0.4994], ["O", 0.038, 0.1943, 0.6265], ["O", 0.9991, 0.9786, 0.1262], ["O", 0.9745, 0.1506, 0.2761], ["O", 0.3212, 0.3346, 0.2919], ["O", 0.8443, 0.8083, 0.0086], ["Ti", 0.1747, 0.8891, 0.3564], ["Ta", 0.5438, 0.2621, 0.5805], ["Ti", 0.3565, 0.4807, 0.2151], ["Ta", 0.1605, 0.7355, 0.9138], ["O", 0.6261, 0.0381, 0.8768], ["Ta", 0.5843, 0.0265, 0.6959], ["O", 0.5604, 0.7567, 0.3446], ["O", 0.5251, 0.1819, 0.727], ["O", 0.0162, 0.4191, 0.691], ["O", 0.4435, 0.1336, 0.0191], ["O", 0.4859, 0.9033, 0.776], ["Ta", 0.6121, 0.1265, 0.0142], ["O", 0.5037, 0.8739, 0.1151], ["Ti", 0.6026, 0.5949, 0.2816], ["O", 0.2345, 0.9317, 0.1993]]}, "notes_on_the_results": {"known_limit": "Against 12 measured cases on GaN and SiC, ten of this method's conduction edges were within about 0.8 eV, as often high as low. MgO's was about 3 eV too low, and that of an oxide of Al and Ti 1.5 eV too high. So a change in the barrier for electrons between insulators was no better than predicting none. "}, "run_times": ["r²SCAN and HSE06 on the channel's crystal in our DFT code (8 atoms): 8 s on 16 vCPUs (Intel Xeon).", "melt, quench and vibrations of the glass with PET-MAD, 6 runs (102 atoms): 903 to 2,174 s each on 4 vCPUs (AMD EPYC, Intel Xeon).", "r²SCAN relaxation of the glass in our DFT code, 6 runs (102 atoms): 172 to 841 s each on 16 vCPUs (AMD EPYC, Intel Xeon).", "levels of the glass in our DFT code, once with HSE06 and twice with dielectric-dependent PBE0, 6 runs (102 atoms): 287 to 978 s each on 16 vCPUs (AMD EPYC, Intel Xeon).", "melt and quench of the insulator on the channel with PET-MAD, 10 runs (275 atoms): 921 to 2,234 s each on 16 vCPUs (AMD EPYC, Intel Xeon).", "r²SCAN relaxation of the stack in our DFT code, 10 runs (371 atoms): 203 to 427 s each on 16 vCPUs (AMD EPYC, Intel Xeon)."]}